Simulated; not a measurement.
{"formula": "Sc5AsS4", "space_group": "Immm", "property": "vacancy", "of": {"defect": "Sc vacancy", "site": ["Sc", "4i", 0, 0, 0.2004], "charge": 0}, "method": {"name": "r²SCAN supercell, relaxed in a fixed cell", "program": "dft", "known_error": "In 25 pure metals the vacancy's energy was 0.3 eV from the measured one on average and up to 1.1 eV off; no alloy or metallic compound was checked, and of magnetic compounds only two oxides, whose O vacancies were 0.3 and 0.9 eV too high."}, "notes": ["It is in a supercell of 60 atoms that repeats every 11.2 Å.", "In the compound the chemical potential of Sc is at most its element's, and wherever it is lower, the vacancy costs less by as much.", "An element's sites are numbered in the order in which the structure lists them."], "values": {"formation_energy_with_its_atom_put_in_its_element_eV": 0.93, "the_same_with_no_atom_moved_eV": 1.0, "element_as": "hcp Sc (space group P6_3/mmc, ferromagnetic in r²SCAN, unlike the real metal; the moments lower that metal by about 40 meV per Sc atom)", "change_of_net_moment_muB": 0.0}, "structure": {"cell": {"a": 3.726, "b": 5.267, "c": 18.601}, "sites": [["Sc", "2a", 0, 0, 0], ["Sc", "4i", 0, 0, 0.2004], ["Sc", "4i", 0, 0, 0.3975], ["As", "2d", 0.5, 0, 0.5], ["S", "4j", 0.5, 0, 0.1011], ["S", "4j", 0.5, 0, 0.2984]], "relaxed_in": "r²SCAN", "starting_structure": "a calculated one from the Alexandria database"}, "ground_state": {"method": "r²SCAN", "program": "dft", "energy_above_hull_meV_per_atom": 13, "magnetic_order": "none"}, "notes_on_the_results": {"notes": ["Of the sites that DFT relaxed, the cheapest is Sc2.", "Relaxing moves the nearest atoms: 6 S by 0.04 Å outwards on average.", "A learned potential (PET-OMat) gave DFT its first guesses, and found no other low minimum by pushing the atoms around this vacancy. Also relaxed: Sc1, 0.69 eV higher (its largest move is As's 0.11 Å); Sc3, 0.73 eV higher (its largest move is As's 0.06 Å). That comparison is only on the relaxation's coarser k-points."]}, "run_times": {"this_property": ["The learned potential PET-OMat, relaxations of a supercell with a vacancy (59 atoms, 3 defect positions): 25 s on 16 vCPUs (Intel Xeon).", "r²SCAN relaxation in a fixed cell, 2 runs (3×3×3 k-mesh, 4 steps): 6 s (60 atoms) and 6 s (59 atoms) on one H100 GPU.", "r²SCAN relaxation in a fixed cell, 2 runs (59 atoms, 3×3×3 k-mesh, 4 steps): 27 to 77 s each on 16 vCPUs.", "r²SCAN single point, 6 runs: from 35 s (10 atoms, 1,080 k-points) to 5.1 min (59 atoms, 180 k-points) on 16 vCPUs, summing to 12 min.", "r²SCAN single point, 2 runs (59 atoms, 3×3×3 k-mesh, spin-polarised): 5 to 6 s each on one H100 GPU.", "r²SCAN single point, 4 runs: from 26 s (10 atoms, 162 k-points) to 5.0 min (59 atoms, 3×3×3 k-mesh) on 4 vCPUs, summing to 9.6 min.", "Together these used 4.4 vCPU-hours and 22 s of an H100.", "Its runs, timed or not, include those on the perfect crystal, but not any shared ones behind its element's energy."]}}